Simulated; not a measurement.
{"formula": "NaLiTeCl6", "space_group": "P-31c", "property": "relaxed structure and formation energy", "method": {"name": "r²SCAN+rVV10", "program": "dft"}, "notes": ["A learned potential took the relaxation's first steps, and DFT finished it. No distortion of lower symmetry was looked for, except any that an order of spins or orbitals brings, so the crystal may be unstable against one.", "The values with spin–orbit coupling rest on a further run, with no atom moved. All the others leave it out.", "The hull is built from a list of measured and predicted phases of these elements, in the same method. Most of those were relaxed by a learned potential and then loosely by DFT, which in a few left the potential's cell as it was.", "The formation energy is relative to bcc Na, bcc Li, trigonal Te and Cl₂ molecules.", "Our list of phases has no other structure of this formula, so none was compared.", "The gap of a halide in r²SCAN+rVV10 is typically 25 to 35% too narrow, by our tests.", "With spin–orbit coupling a gap in r²SCAN+rVV10 is usually too narrow, so it needn't be nearer the real one than the gap without."], "structure": {"cell": {"a": 6.484, "c": 12.109}, "sites": [["Na", "2b", 0, 0, 0], ["Li", "2c", "1/3", "2/3", 0.25], ["Te", "2d", "2/3", "1/3", 0.25], ["Cl", "12i", -0.0018, 0.354, 0.6303]], "relaxed_in": "r²SCAN+rVV10", "before_relaxation": {"source": "a calculated one from the Alexandria database", "space_group": "P-31c", "cell": {"a": 6.623, "c": 12.636}, "sites": [["Na", "2b", 0, 0, 0], ["Li", "2c", "1/3", "2/3", 0.25], ["Te", "2d", "2/3", "1/3", 0.25], ["Cl", "12i", 0.0022, 0.3591, 0.6345]]}}, "values": {"formation_energy_eV_per_atom": -1.387, "energy_above_hull_meV_per_atom": 9, "cohesive_energy_eV_per_atom": 2.85, "band_gap_eV": 3.4, "gap_is_direct": false, "least_direct_gap_eV": 3.43, "density_g_per_cm3": 2.79, "volume_Å3_per_atom": 24.5, "magnetic_order": "none", "formation_energy_with_spin_orbit_eV_per_atom": -1.38, "band_gap_with_spin_orbit_eV": 3.05, "least_direct_gap_with_spin_orbit_eV": 3.1, "dimensions_of_bonding": 3, "is_polar": false, "nearest_neighbours_Å": {"Li–Cl": 2.54, "Te–Cl": 2.55, "Na–Cl": 2.79}, "neighbours": {"Na": "6 Cl at 2.79 Å [NaCl₆ octahedron]", "Li": "6 Cl at 2.54 Å [LiCl₆ octahedron, angles 86 to 93°]", "Te": "6 Cl at 2.55 Å [TeCl₆ octahedron, angles 85 to 93°]", "Cl": "1 Li at 2.54 Å, 1 Te at 2.55 Å and 1 Na at 2.79 Å"}, "lowest_mixture_of_other_formulas": [{"formula": "TeCl4", "space_group": "C2/c", "share_of_atoms": 0.556, "formation_energy_eV_per_atom": -0.803, "structure_is_from": "the Materials Project"}, {"formula": "LiCl", "space_group": "Fm-3m", "share_of_atoms": 0.222, "formation_energy_eV_per_atom": -2.126, "structure_is_from": "the Materials Project"}, {"formula": "NaCl", "space_group": "Fm-3m", "share_of_atoms": 0.222, "formation_energy_eV_per_atom": -2.147, "structure_is_from": "the Materials Project"}], "energy_above_that_mixture_meV_per_atom": 9}, "notes_on_the_results": {"notes": ["Through its 6 Cl, Na shares corners with 6 Li and 6 Te. Through its 6 Cl, Li shares edges with 3 Te, and corners with 6 Na. Through its 6 Cl, Te shares edges with 3 Li, and corners with 6 Na.", "No moments survive from a start with parallel spins.", "The band gap is indirect, from a point near k = (0.33, 0, 0) to Γ. The least direct gap lies at a point near k = (0.37, 0, 0). Here k is in the reciprocal axes of the conventional cell."], "on_the_method": {"known_error": "On compounds with a large volume per atom in our tests, it missed measured formation enthalpies by 0.06 eV per atom and volumes by 1.7% on average. Its competing phases and elements may have used any of our builds. Put on one zero, their energies agreed within 0.13 meV per atom in nine of ten, but about one magnetic run in fifty ended in another state."}}, "run_times": {"relaxation_and_ground_state": ["The learned potential PET-MAD, first guess at the structure, which DFT may not use (18 atoms): 16 s on 4 vCPUs (AMD EPYC).", "r²SCAN+rVV10 single point, 2 runs (18 atoms): 16 s (18 k-points) and 25 s (32 k-points, spin-polarised) on 4 vCPUs (Intel Xeon).", "r²SCAN+rVV10 single point (18 atoms, 108 k-points): 6 s on 16 vCPUs (Intel Xeon).", "r²SCAN+rVV10 relaxation (18 atoms, 32 k-points, 6 steps): 12 s on 16 vCPUs (Intel Xeon).", "r²SCAN+rVV10 single point with band energies, 3 runs (18 atoms, 32 k-points): from 9 s (bands at 15 k-points) to 12 s (bands at 54 k-points) on 16 vCPUs (Intel Xeon), summing to 32 s.", "r²SCAN+rVV10+SOC single point with band energies, 2 runs (18 atoms, 18 k-points): 11 s (bands at 12 k-points) and 22 s (with a search for the band edges over many further k-points) on 16 vCPUs (Intel Xeon).", "Together these used 26 vCPU-minutes."]}}